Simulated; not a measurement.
{"formula": "Ti6Ni5Pd", "space_group": "C2/m", "property": "Bader charges", "method": {"name": "r²SCAN, with Bader's analysis of the density", "program": "our DFT code", "known_error": "In our tests on over 100 crystals, our DFT code's and VASP's mean charges of an element differed by 0.01 e in the median, and by about 0.3 e at most, in perchlorates, where our DFT code's match a calculation with all the electrons."}, "notes": ["Sites are numbered by element in the order of the structure's list, and are given only where an element's atoms differ by 0.05 e or more.", "A Bader charge is not an oxidation state: in a salt it's usually smaller, and in an alloy it also counts how the atoms share the space.", "Our own script averages the atoms' charges, and gives any maximum of the density on a bond between two like atoms of a non-metal or metalloid to those atoms.", "Electrons between the atoms, as in an electride, count as an atom's unless the density has a maximum there."], "caution": "The crystal's structure or ground state is in some doubt; see the notes after the results.", "values": {"mean_charges_e": {"Ti": 1.29, "Ni": -1.25, "Pd": -1.46}, "charges_of_unlike_sites_e": {"Ti1": 1.36, "Ti2": 1.25, "Ni1": -1.1, "Ni2": -1.32, "Ni3": -1.26}, "mean_basin_volumes_Å3": {"Ti": 10.3, "Ni": 16.5, "Pd": 20.2}}, "structure": {"cell": {"a": 13.328, "b": 5.867, "c": 4.471, "beta": 109.36}, "sites": [["Ti", "4g", 0, 0.2436, 0], ["Ti", "8j", 0.1779, 0.2464, 0.7176], ["Ni", "2c", 0, 0, 0.5], ["Ni", "4i", 0.1579, 0, 0.2406], ["Ni", "4i", 0.3392, 0, 0.7586], ["Pd", "2d", 0, 0.5, 0.5]], "relaxed_in": "r²SCAN", "starting_structure": "a calculated one from the Alexandria database"}, "ground_state": {"method": "r²SCAN", "program": "our DFT code", "energy_above_hull_meV_per_atom": 50, "magnetic_order": "antiferromagnetic", "kind_of_order_is_decided_in_this_method": false}, "notes_on_the_results": {"notes": ["The remaining notes are on the crystal's structure and ground state.", "The crystal's relaxation began in space group Immm with 12 atoms in the primitive cell, and didn't keep that symmetry.", "The magnetic order is undecided, since the lowest states are too close to rank with confidence. DFT often gives a metal weak moments that the real one lacks, so this one's may not be real."]}, "run_times": {"this_property": ["Our DFT code, r²SCAN single point with Bader charges (24 atoms, 288 k-points, spin-polarised): 3.8 min on 16 vCPUs (AMD EPYC)."]}}